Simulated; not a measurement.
{"formula": "Li2MoO3(TeO3)", "space_group": "P2_1/c", "property": "an insulator's quasiparticle gap, as photoemission measures it", "method": {"name": "G₀W₀, starting from the crystal as relaxed in r²SCAN", "program": "dft", "settings": {"start": "r²SCAN"}, "as_run": ["G₀W₀ from r²SCAN, by the DFT code, on the structure that r²SCAN relaxed in the DFT code, with the screening's full dependence on frequency and without spin–orbit coupling or phonons."], "by_quantity": ["band gap, least direct gap: G₀W₀ from r²SCAN"], "in_general": "One step of many-body perturbation theory corrects a starting functional's band edges for screened exchange and correlation. Excitons, phonons and spin–orbit coupling, which usually lower absorption edges, are left out. Started from r²SCAN it averaged 0.1 eV above 24 simple solids' measured gaps, and started from HSE06 0.3, scattering by 0.2. From r²SCAN, shallow filled d levels left gaps too narrow, by 1.4 eV in CuCl and 0.5 in ZnO, probably partly because our basis is incomplete. The DFT code calculates the quasiparticle levels. Our own scripts extrapolate them in plane waves and k-points, interpolate the corrections onto the crystal's denser bands, and for heavy atoms may estimate spin–orbit coupling from its effect in r²SCAN."}, "notes": ["G₀W₀ from r²SCAN, by the DFT code, on the structure that r²SCAN relaxed in the DFT code, with the screening's full dependence on frequency and without spin–orbit coupling or phonons."], "structure": {"cell": {"a": 5.378, "b": 13.071, "c": 8.437, "beta": 124.49}, "sites": [["Li", "4e", 0.0335, 0.0685, 0.2348], ["Li", "4e", 0.2606, 0.1458, 0.0169], ["Mo", "4e", 0.4736, 0.0892, 0.7545], ["Te", "4e", 0.1845, 0.7081, 0.9351], ["O", "4e", 0.1661, 0.055, 0.7675], ["O", "4e", 0.1943, 0.691, 0.71], ["O", "4e", 0.2179, 0.2495, 0.6908], ["O", "4e", 0.3025, 0.0209, 0.1627], ["O", "4e", 0.3107, 0.091, 0.5078], ["O", "4e", 0.3329, 0.6553, 0.4652]], "relaxed_in": "r²SCAN", "starting_structure": "a measured one from the Crystallography Open Database"}, "values": {"band_gap_by_G₀W₀_from_r²SCAN_in_eV": 5.21, "least_direct_gap_by_G₀W₀_from_r²SCAN_in_eV": 5.3, "excess_of_the_least_direct_gap_over_the_band_gap_by_G₀W₀_from_r²SCAN_in_eV": 0.1}, "notes_on_the_results": {"notes": ["Band gap by G₀W₀: 5.21 eV, indirect, from Γ to the zone-boundary point k = (0, 0, 0.5). The least direct gap is 5.30 eV, at Γ. Here k is in the reciprocal axes of the conventional cell.", "In r²SCAN, G₀W₀'s two edge states lie 3.37 eV apart. With bare exact exchange in place of r²SCAN's exchange and correlation they would lie 12.5 eV apart, so screening takes back 7.3 eV. The quasiparticles' weights Z are 0.77 at the top and 0.78 at the bottom.", "Convergence: 12 k-points, with the screening and the empty bands cut off at 100 eV, give an unconverged 5.12 eV. Extrapolating the mesh, from 8 and 12 points, changes that by 0.00 eV. Extrapolating the basis, by runs with harder PAW files and cutoffs of up to 260 eV on a coarser mesh, and by a remainder that is fitted to higher cutoffs in small cells, changes it by +0.08 eV. The numerical error is about ±0.06 eV, mostly from the basis.", "Spin–orbit coupling narrows r²SCAN's gap by 0.02 eV, and with its effect on each edge G₀W₀ would give about 5.18 eV."], "on_the_method": {"caveats": ["The numerical error is about ±0.06 eV, mostly from the basis."], "uncertainty_of_the_calculation": {"band gap": "0.06 eV"}}}, "run_times": {"this_calculation": ["G₀W₀@r²SCAN quasiparticle energies with their ground state, 3 runs (40 atoms): from 90 s (8 k-points, 1,254 bands, 100 eV screening cutoff) to 3.5 min (12 k-points, 1,254 bands, 100 eV screening cutoff) on 16 vCPUs (Intel Xeon), summing to 7.6 min.", "G₀W₀@r²SCAN quasiparticle energies with their ground state, 2 runs (40 atoms, 2 k-points): 46 s (1,254 bands, 100 eV screening cutoff) and 99 s (1,338 bands, 105 eV screening cutoff) on 4 vCPUs (Intel Xeon).", "G₀W₀@r²SCAN quasiparticle energies with their ground state (40 atoms, 2 k-points, 4,798 bands, 260 eV screening cutoff): 1.7 min on 60 vCPUs (Intel Xeon).", "r²SCAN single point with band energies (40 atoms, 20 k-points, bands at 6 k-points): 16 s on 16 vCPUs (Intel Xeon).", "r²SCAN single point with band energies (40 atoms, 20 k-points, bands at 1 k-point): 24 s on 4 vCPUs (Intel Xeon).", "r²SCAN+SOC single point with band energies (40 atoms, 20 k-points, with a search for the band edges over many further k-points): 30 s on 16 vCPUs (AMD EPYC).", "Together these used 4.1 vCPU-hours."]}}